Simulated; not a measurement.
{"formula": "BaHo2ZnO5", "space_group": "Pnma", "property": "the electronic and static permittivities, Born charges and optical vibrations at Γ", "method": {"name": "the dielectric response, starting from the crystal as relaxed in PBEsol", "program": "our DFT code", "run_in": "PBEsol", "as_run": ["Our DFT code calculated the response to a field and the vibrations at Γ by perturbation theory in PBEsol, for the relaxed crystal."], "by_quantity": ["birefringence: PBEsol, of the electrons alone, at long wavelengths; in size", "refractive index: PBEsol, of the electrons alone, at long wavelengths"], "in_general": "Perturbation theory gives the electronic permittivity and, except in most magnets, the Born charges. Where it can't take the ground state's functional, another stands in. Harmonic vibrations give the ions' part. Against measurements, r²SCAN's electronic permittivity was typically 5% off (HSE06's 2%), at worst 31% high or 66% low, and the top frequency 3%. Across 120 crystals, r²SCAN's static permittivity was typically 4% off below 20, and 21% above. Our DFT code gives the electrons' response and force constants. A repeat uses VASP. Our own scripts take slopes where runs give only forces or Berry phases, impose symmetry and sum rules, find the modes, and apply Gonze and Lee's formulas.", "caveats": ["Our PAW files hold the 4f electrons of Ho in the core, as those of a trivalent ion, so its 4f moments and levels are left out unless a method treats that shell by name."]}, "notes": ["Our DFT code calculated the response to a field and the vibrations at Γ by perturbation theory in PBEsol, for the relaxed crystal."], "structure": {"cell": {"a": 12.196, "b": 5.648, "c": 6.991}, "sites": [["Ba", "4c", 0.1004, 0.25, 0.0775], ["Ho", "4c", 0.2077, 0.25, 0.6204], ["Ho", "4c", 0.4254, 0.25, 0.9011], ["Zn", "4c", 0.3493, 0.25, 0.3091], ["O", "4c", 0.3996, 0.25, 0.5762], ["O", "8d", 0.0653, 0.5016, 0.6653], ["O", "8d", 0.2243, 0.0004, 0.3595]], "relaxed_in": "PBEsol", "starting_structure": "a measured one from the Crystallography Open Database"}, "values": {"electronic_permittivity": 4.62, "static_permittivity": 20.2, "refractive_index": 2.15, "birefringence": 0.024, "lowest_optical_vibration_at_Γ_in_cm⁻¹": 54, "highest_vibration_at_Γ_without_the_longitudinal_shift_in_cm⁻¹": 603, "highest_vibration_at_Γ_with_the_longitudinal_shift_in_cm⁻¹": 603}, "notes_on_the_results": {"notes": ["Electronic permittivity ε∞, with the ions held: 4.67 along a, 4.62 along b and 4.57 along c, with a mean of 4.62. Well below the gap and above the vibrations, the mean gives a refractive index of 2.150, and the birefringence is 0.024.", "Born charges in e, as means over directions, with their range over an element's sites: Ba +2.82, Ho +3.71 to +3.83, Zn +2.05, O −2.52 to −2.44.", "Static permittivity, with the ions free and the cell held: 19.1 along a, 22.2 along b and 19.3 along c, with a mean of 20.2. Of the 15.5 that the ions add to the mean, 2.02 comes from the vibration at 295 cm⁻¹ (kinetic energy 80% O and 13% Zn), 2.01 from that at 215 cm⁻¹ (89% O) and 1.77 from that at 269 cm⁻¹ (77% O and 14% Ho). The lowest vibration that adds 0.1 or more is at 71 cm⁻¹ (72% Ba and 24% Ho), and adds 0.22. The polar vibrations' mean frequency, weighted by what each adds and taken over inverse squares, is 154 cm⁻¹.", "Optical vibrations at Γ, without the longitudinal shift, run from 54 to 603 cm⁻¹, and number 105. The lowest one's kinetic energy is 53% Ho, 20% Ba and 18% O, and the highest one's 99% O. With the field that a long polar wave brings, the polar vibrations reach 602 cm⁻¹ at most, so the highest frequency is still the 603 of one that isn't polar."]}, "run_times": {"this_calculation": ["Our DFT code, PBEsol DFPT Γ-point phonons, permittivity and Born charges with their ground state (36 atoms, 24 k-points, 192-point k-mesh for the field's response in a reduced basis): 20 min on 16 vCPUs (Intel Xeon)."]}}